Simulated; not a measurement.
{"film": "amorphous Al₂O₃", "guest": "Mn", "charge": "+2", "method": "Plane-wave PAW DFT in our DFT code, at Γ, in fixed periodic cells with one added atom of the guest. Many starts were proposed by a learned potential, and r²SCAN found every structure here, with a cutoff of 330 eV, coarse grids and a held total spin. Energies are single points at those structures, with a free spin and the program's search for lower electronic states, in r²SCAN, r²SCAN+rVV10 and PBEsol at 570 eV, and in HSE06 and DD-PBE0 at 510 eV. (The cutoffs are smooth, and the program's warnings quote their upper ends, 10% higher.) Another method may prefer another site, spin or path than r²SCAN's. DD-PBE0 is PBE0 with 1/ε∞ of exact exchange, here 0.36. A full shell with a wide gap was tested for a magnetic state only in r²SCAN. There is no spin–orbit coupling, and no thermal or zero-point term. A cell's highest filled and lowest empty Kohn–Sham levels are given where they lie at the guest, shifted for its images, which can put them outside the gap.", "cells": "The film is modelled by 6 periodic cells, with no surface, which were chosen from 8 for a low energy and a wide gap. First the learned potential PET-MAD-S 1.6 quenched them from the melt at a median rate of about 60 K/ps, with springs to keep hot anions from pairing. r²SCAN, in an earlier build of our DFT code, then aged each by keeping whichever of over 100 local disturbances lowered it, and r²SCAN+rVV10 relaxed it to zero stress. This record uses 4 of them.", "check_against_measurements": "This film and charge haven't been checked. In the method's main check, which it missed, singly charged ions' barriers in SiO₂ and As₂Se₃ were about a quarter too low. Six looser comparisons were from 56% too low to 31% too high, and four disputed or doubtful measurements were missed by factors of 2 to 9.", "known_errors": "Cells' barriers scatter by a median 21% of their mean. A missed chain leaves a barrier too high, and a missed site too low. Searched twice as hard from another seed, 11 barriers under 2.8 eV moved by a mean of 7% (37% at worst). Higher ones are usually too high: 11 moved by a mean of 12% (39% at worst), mostly downwards. The RPA, at r²SCAN's structures, differed from 113 full shells' barriers by a mean of 4%, and VASP's r²SCAN from 14 barriers by 1%. In cells four times as large, 9 barriers at charge +1 moved by a mean of 1.4%, and 3 other saddles weren't found again. Real films have rarer and deeper traps, and other defects, than a few small cells do.", "film_alone": {"atoms_in_a_cell": {"Al": 44, "O": 66}, "density_g_per_cm3": 3.18, "r²SCAN_permittivity_at_Γ_as_a_median_of_three_cells": {"static": 7.99, "optical": 2.79}, "gap_at_Γ_eV": {"r²SCAN": 4.46, "r²SCAN+rVV10": 4.38, "PBEsol": 3.7, "HSE06": 5.53, "DD-PBE0": 7.41}}, "definitions": "A cell's barrier is the highest top on the lowest chain of hops found that takes the guest from its lowest site to a site at least 10 Å away, and counts from the lowest site. The search, in r²SCAN, pulled the guest from the low sites in many directions, ran elastic bands between some of them, converged the saddles that mattered, and relaxed to both sides of each. The other methods were run only at the first site and r²SCAN's one or two highest tops, so they can miss their own highest. It's that atom's own barrier, with no field and no other defect. The charge is the whole cell's, and the barrier has no correction for its images. The film's strain energy is that of its atoms as they stand, with the guest taken away, over the untouched film. Its lasting change compares the last site with the first, each emptied and relaxed. Two of the film's atoms count as bonded up to 0.33 Å over their covalent radii's sum, unless both are Si, Ge, B or P and they share two or more N, O or C neighbours. A bond is listed as broken or made only if their distance also changes by over 0.5 Å, and a metal's contacts with metals, Si or Ge aren't listed.", "this_charge's_mean_energy_over_the_stablest_at_mid-gap_eV": {"r²SCAN": 0.0, "HSE06": 0.0}, "methods_spread_percent_of_r²SCAN's": 12, "methods_agree_on_the_cells'_order": false, "rates": {"about": "log₁₀ of the rate a second of such a move, from each method's mean barrier, with an assumed prefactor of 10¹³ a second, no field, and the film and the charge unchanged. An error of 0.2 eV is 1.5 powers of ten at 400 °C.", "100 °C": {"r²SCAN": -30.5, "r²SCAN+rVV10": -30.5, "PBEsol": -26.6, "HSE06": -31.2, "DD-PBE0": -32.0, "r²SCAN's_slowest_and_fastest_cells": [-38.7, -26.4]}, "400 °C": {"r²SCAN": -11.1, "r²SCAN+rVV10": -11.1, "PBEsol": -8.9, "HSE06": -11.5, "DD-PBE0": -11.9, "r²SCAN's_slowest_and_fastest_cells": [-15.7, -8.8]}}, "by_cell": {"cell 1": {"search": "12 paths that a learned potential proposed, 844 pulls and 29 bands met 167 sites and 74 converged saddles, in 25,578 force calls, of which the last 5,110 gained little or nothing. It had gone on from a lower site that was found after it first ended.", "r²SCAN": {"lowest_site": {"film's_bonds_changed": {"broken": {"Al–O": 6}, "made": {"Al–O": 4}}, "neighbours_Å": "O 1.98, O 2.14, O 2.22, O 2.36, O 2.36", "guest's_Bader_charge_e": 1.51, "cell's_moment_μB": 5.0, "guest's_Hirshfeld_moment_μB": 4.57, "highest_filled_level": {"over_the_film's_valence_edge_eV": 0.09, "share_on_the_guest": 0.58}, "film's_strain_energy_eV": 2.91, "atoms_within_3.6_Å_of_the_guest_xyz": "O 1.05 -1.68 0.17; O 0.46 1.03 -1.82; O -1.83 0.11 -1.25; O 1.36 1.82 0.60; O -1.82 -0.64 1.36; Al -2.82 0.27 0.13; Al 0.98 2.57 -0.97; Al -1.16 1.04 -2.55; O 2.99 0.08 -0.64; Al 2.55 -1.72 -0.86; O -0.68 3.14 -0.53; Al 0.48 -3.13 0.90; O 1.88 -1.16 -2.48; Al 3.09 1.29 0.71; O -0.55 2.67 2.10; Al 2.22 0.62 -2.60; O -3.00 1.90 0.55; Al -2.74 -2.20 0.76"}, "highest_top": {"distance_from_the_lowest_site_Å": 8.3, "film's_bonds_changed_since_then": {"broken": {"Al–O": 11}, "made": {"Al–O": 11}}, "neighbours_Å": "O 1.91, O 1.96, O 2.01, O 2.41, O 2.50, O 2.58", "guest's_Bader_charge_e": 1.43, "cell's_moment_μB": 5.0, "guest's_Hirshfeld_moment_μB": 4.38, "highest_filled_level": {"over_the_film's_valence_edge_eV": 1.02, "share_on_the_guest": 0.6}, "film's_strain_energy_eV": 4.97, "atoms_within_3.6_Å_of_the_guest_xyz": "O -0.44 1.78 -0.55; O 0.56 -1.86 -0.21; O 0.27 -0.22 1.98; O 2.03 1.22 0.44; O -0.17 -0.21 -2.49; O -2.27 0.20 1.22; Al -1.58 0.95 -1.93; Al 0.06 -1.90 -1.91; Al -1.18 0.64 2.43; Al 0.78 -2.24 1.53; Al 2.03 0.31 2.00; Al 1.22 2.57 -0.42; O 2.24 -1.47 2.27; O 2.03 1.98 -2.08; O -1.62 -2.42 -2.03"}, "hops": [{"top_eV": 0.59, "neighbours_at_the_top_Å": "O 1.90, O 2.01, O 2.18, O 2.42", "next_site_eV": 0.34, "neighbours_there_Å": "O 1.96, O 2.14, O 2.20, O 2.28", "guest_moves_Å": 0.2, "film's_largest_move_Å": 0.9, "lesser_sites_passed": 2}, {"top_eV": 1.78, "neighbours_at_the_top_Å": "O 1.96, O 1.99, O 1.99, O 2.06", "next_site_eV": 1.14, "neighbours_there_Å": "O 2.09, O 2.18, O 2.19, O 2.20, O 2.26", "guest_moves_Å": 5.7, "film's_largest_move_Å": 0.7, "lesser_sites_passed": 1}, {"top_eV": 2.54, "neighbours_at_the_top_Å": "O 1.98, O 2.29, O 2.40, O 2.40, Al 2.53, O 2.58", "next_site_eV": 2.24, "neighbours_there_Å": "O 2.00, O 2.23, O 2.24, O 2.44, O 2.51, O 2.60", "guest_moves_Å": 2.4, "film's_largest_move_Å": 0.8}, {"top_eV": 2.77, "top_is": "the highest point of a pull or a band, as no saddle converged", "neighbours_at_the_top_Å": "O 2.01, O 2.34, O 2.37, O 2.43, O 2.53", "next_site_eV": 1.58, "neighbours_there_Å": "O 1.99, O 2.11, O 2.17, O 2.19, O 2.26", "guest_moves_Å": 2.8, "film's_largest_move_Å": 1.6, "lesser_sites_passed": 1}, {"top_eV": 2.01, "neighbours_at_the_top_Å": "O 1.98, O 2.09, O 2.20, O 2.26, O 2.33", "next_site_eV": 1.69, "neighbours_there_Å": "O 1.99, O 2.09, O 2.23, O 2.29, O 2.35", "guest_moves_Å": 0.1, "film's_largest_move_Å": 1.0}, {"top_eV": 3.04, "neighbours_at_the_top_Å": "O 1.91, O 1.96, O 2.01, O 2.41, O 2.50, O 2.58", "next_site_eV": 0.81, "neighbours_there_Å": "O 1.97, O 2.11, O 2.14, O 2.22", "guest_moves_Å": 4.5, "film's_largest_move_Å": 0.6}], "film's_bonds_changed_at_the_end": {"broken": {"Al–O": 9}, "made": {"Al–O": 7}}, "lasting_change_in_the_film_eV": 1.4}}, "cell 2": {"search": "12 paths that a learned potential proposed, 660 pulls and 20 bands met 160 sites and 72 converged saddles, in 20,377 force calls, of which the last 4,844 gained little or nothing. It had gone on from a lower site that was found after it first ended.", "r²SCAN": {"lowest_site": {"film's_bonds_changed": {"broken": {"Al–O": 7}, "made": {"Al–O": 9}}, "neighbours_Å": "O 1.99, O 2.08, O 2.08, O 2.16", "guest's_Bader_charge_e": 1.5, "cell's_moment_μB": 5.0, "guest's_Hirshfeld_moment_μB": 4.53, "highest_filled_level": {"over_the_film's_valence_edge_eV": 0.21, "share_on_the_guest": 0.67}, "film's_strain_energy_eV": 2.53, "atoms_within_3.6_Å_of_the_guest_xyz": "O 0.27 -0.77 1.82; O 0.42 2.00 -0.39; O 1.15 -1.41 -1.02; O -1.88 0.44 -0.97; O 0.48 0.52 -2.69; O -2.42 -0.70 1.65; Al -1.31 0.34 -2.75; Al 1.68 -0.74 -2.55; Al 2.08 2.38 0.13; O -0.76 -3.07 0.28; Al -3.17 -0.46 -0.06; Al 0.72 -3.05 -0.69; Al 0.56 2.31 -2.18; O 1.80 2.06 1.89; Al 0.90 1.00 3.06; Al -2.07 2.44 -1.01; Al -1.21 -1.04 2.97; O 3.34 1.08 -0.11; Al 1.49 -1.75 2.67"}, "highest_top": {"distance_from_the_lowest_site_Å": 6.5, "film's_bonds_changed_since_then": {"broken": {"Al–O": 10}, "made": {"Al–O": 7}}, "neighbours_Å": "O 1.97, O 2.02, O 2.04, O 2.08, O 2.45, O 2.59", "guest's_Bader_charge_e": 1.44, "cell's_moment_μB": 5.0, "guest's_Hirshfeld_moment_μB": 4.38, "highest_filled_level": {"over_the_film's_valence_edge_eV": 0.46, "share_on_the_guest": 0.63}, "film's_strain_energy_eV": 2.83, "atoms_within_3.6_Å_of_the_guest_xyz": "O 0.32 -1.49 -1.25; O 1.40 1.43 -0.24; O -1.17 1.44 0.85; O -0.60 -1.51 1.31; O 0.60 0.64 2.29; O -0.24 0.62 -2.51; Al -1.32 0.17 2.25; Al 1.39 0.96 -2.00; Al 0.45 -2.56 0.28; Al 0.44 2.23 1.38; O 2.16 -1.97 0.10; Al -1.01 -1.28 -2.44; Al 2.17 -1.95 -1.69; Al -2.46 2.44 0.20; O -2.56 -0.39 -2.36; O 2.36 -0.37 -2.64; O -2.40 2.18 -1.50"}, "hops": [{"top_eV": 1.52, "neighbours_at_the_top_Å": "O 1.97, O 2.07, O 2.10, O 2.16, O 2.41", "next_site_eV": 1.06, "neighbours_there_Å": "O 2.06, O 2.12, O 2.16, O 2.19, O 2.43, O 2.44", "guest_moves_Å": 1.5, "film's_largest_move_Å": 1.8, "lesser_sites_passed": 2}, {"top_eV": 2.85, "neighbours_at_the_top_Å": "O 1.83, O 1.98, O 2.05, Al 2.49, O 2.60, Al 2.91", "next_site_eV": 0.6, "neighbours_there_Å": "O 2.01, O 2.07, O 2.19, O 2.37, O 2.40, O 2.56", "guest_moves_Å": 3.7, "film's_largest_move_Å": 0.7}, {"top_eV": 2.05, "neighbours_at_the_top_Å": "O 2.03, O 2.06, O 2.17, O 2.18, O 2.24", "next_site_eV": 1.51, "neighbours_there_Å": "O 2.05, O 2.10, O 2.12, O 2.14, O 2.24", "guest_moves_Å": 0.4, "film's_largest_move_Å": 2.0, "lesser_sites_passed": 1}, {"top_eV": 2.92, "neighbours_at_the_top_Å": "O 1.97, O 2.02, O 2.04, O 2.08, O 2.45, O 2.59", "next_site_eV": 1.58, "neighbours_there_Å": "O 2.04, O 2.09, O 2.21, O 2.24, O 2.52", "guest_moves_Å": 5.6, "film's_largest_move_Å": 0.8, "lesser_sites_passed": 1}, {"top_eV": 2.66, "neighbours_at_the_top_Å": "O 1.89, O 2.07, O 2.10, O 2.17", "next_site_eV": 2.35, "neighbours_there_Å": "O 1.88, O 2.08, O 2.15, O 2.20", "guest_moves_Å": 0.5, "film's_largest_move_Å": 1.8, "lesser_sites_passed": 2}, {"top_eV": 2.69, "neighbours_at_the_top_Å": "O 1.93, O 2.06, O 2.19, O 2.28, O 2.60", "next_site_eV": 2.43, "neighbours_there_Å": "O 2.07, O 2.11, O 2.13, O 2.24, O 2.38", "guest_moves_Å": 2.3, "film's_largest_move_Å": 0.3}], "film's_bonds_changed_at_the_end": {"broken": {"Al–O": 9}, "made": {"Al–O": 6}}, "lasting_change_in_the_film_eV": -0.88}}, "cell 3": {"search": "12 paths that a learned potential proposed, 657 pulls and 28 bands met 169 sites and 69 converged saddles, in 20,511 force calls, of which the last 5,024 gained little or nothing. It had gone on from a lower site that was found after it first ended.", "r²SCAN": {"lowest_site": {"film's_bonds_changed": {"broken": {"Al–O": 12}, "made": {"Al–O": 14}}, "neighbours_Å": "O 1.98, O 2.06, O 2.09, O 2.22, O 2.48", "guest's_Bader_charge_e": 1.48, "cell's_moment_μB": 5.0, "guest's_Hirshfeld_moment_μB": 4.5, "highest_filled_level": {"over_the_film's_valence_edge_eV": 0.36, "share_on_the_guest": 0.65}, "film's_strain_energy_eV": 2.41, "atoms_within_3.6_Å_of_the_guest_xyz": "O -0.22 1.76 -0.89; O -1.21 -1.22 -1.15; O 1.44 -0.65 1.37; O 1.30 -1.16 -1.38; O -1.21 0.97 1.93; Al -0.14 -1.33 -2.64; Al -0.06 2.38 1.84; O 1.42 2.52 0.90; Al -2.75 -1.42 -0.39; O -0.72 -1.76 2.53; Al 1.07 -2.31 1.96; Al 1.06 -2.91 -0.95; Al 3.11 -0.19 0.96; O -0.33 0.40 -3.26; Al 0.99 3.07 -0.80; Al 2.58 -0.13 -2.13; O 3.23 0.71 -0.61; Al -0.72 2.05 -2.65; O -3.44 0.04 0.24; O 0.38 -3.37 0.59; Al -0.90 -0.20 3.34; Al -2.99 1.25 1.37"}, "highest_top": {"distance_from_the_lowest_site_Å": 6.4, "film's_bonds_changed_since_then": {"broken": {"Al–O": 7}, "made": {"Al–O": 6}}, "neighbours_Å": "O 1.85, O 1.94, O 1.99, O 2.21", "guest's_Bader_charge_e": 1.41, "cell's_moment_μB": 5.0, "guest's_Hirshfeld_moment_μB": 4.31, "highest_filled_level": {"over_the_film's_valence_edge_eV": 0.93, "share_on_the_guest": 0.62}, "film's_strain_energy_eV": 3.36, "atoms_within_3.6_Å_of_the_guest_xyz": "O -1.73 0.04 0.65; O 1.83 0.62 0.07; O 0.55 -1.86 -0.44; O -0.31 1.79 -1.26; Al 1.16 2.25 -0.04; Al 2.17 -1.03 -0.98; Al -1.62 -1.85 0.92; O -0.42 2.38 1.23; O -0.21 -1.66 2.16; Al -1.77 2.20 -0.18; O -2.14 -1.95 -0.93; Al -0.66 -2.29 -1.91; O 0.66 -1.42 -2.79; O 1.16 1.01 3.01; Al 0.52 -0.68 3.42; Al -0.35 1.91 2.99; Al -3.39 0.15 1.18"}, "hops": [{"top_eV": 1.03, "neighbours_at_the_top_Å": "O 2.07, O 2.07, O 2.14, O 2.22, O 2.33", "next_site_eV": -0.02, "neighbours_there_Å": "O 2.06, O 2.07, O 2.12, O 2.19, O 2.47", "guest_moves_Å": 0.1, "film's_largest_move_Å": 1.5, "lesser_sites_passed": 1}, {"top_eV": 2.39, "neighbours_at_the_top_Å": "O 1.88, O 1.94, O 2.12, O 2.35", "next_site_eV": 1.99, "neighbours_there_Å": "O 1.91, O 2.03, O 2.09, O 2.15", "guest_moves_Å": 2.6, "film's_largest_move_Å": 0.7, "lesser_sites_passed": 1}, {"top_eV": 3.01, "neighbours_at_the_top_Å": "O 1.91, O 2.07, O 2.08, O 2.31, O 2.53, O 2.63", "next_site_eV": 2.48, "neighbours_there_Å": "O 2.02, O 2.04, O 2.25, O 2.25, O 2.29, O 2.41, O 2.49, Al 2.57, Al 2.66", "guest_moves_Å": 4.0, "film's_largest_move_Å": 0.6, "lesser_sites_passed": 1}, {"top_eV": 2.95, "neighbours_at_the_top_Å": "O 2.03, O 2.06, O 2.09, O 2.26, O 2.32, O 2.50, Al 2.62, O 2.63", "next_site_eV": 2.12, "neighbours_there_Å": "O 2.01, O 2.03, O 2.15, O 2.23, O 2.25, O 2.42, Al 2.59, O 2.63", "guest_moves_Å": 0.2, "film's_largest_move_Å": 1.6, "lesser_sites_passed": 1}, {"neighbours_at_the_top_Å": "O 1.85, O 1.94, O 1.99, O 2.21", "next_site_eV": 1.58, "neighbours_there_Å": "O 1.98, O 2.01, O 2.14, O 2.15, O 2.24, O 2.27", "guest_moves_Å": 3.2, "film's_largest_move_Å": 1.4, "lesser_sites_passed": 1}, {"top_eV": 2.99, "neighbours_at_the_top_Å": "O 1.93, O 1.98, O 2.09, O 2.19, Al 2.60", "next_site_eV": 2.14, "neighbours_there_Å": "O 2.10, O 2.11, O 2.14, O 2.25, O 2.30, O 2.54", "guest_moves_Å": 3.2, "film's_largest_move_Å": 0.5}], "film's_bonds_changed_at_the_end": {"broken": {"Al–O": 10}, "made": {"Al–O": 7}}, "lasting_change_in_the_film_eV": 0.05}}, "cell 4": {"search": "11 paths that a learned potential proposed, 943 pulls and 24 bands met 263 sites and 86 converged saddles, in 32,136 force calls, of which the last 9,321 gained little or nothing. It had gone on from a lower site that was found after it first ended.", "r²SCAN": {"lowest_site": {"film's_bonds_changed": {"broken": {"Al–O": 16}, "made": {"Al–O": 20}}, "neighbours_Å": "O 2.12, O 2.16, O 2.18, O 2.23, O 2.62", "guest's_Bader_charge_e": 1.55, "cell's_moment_μB": 5.0, "guest's_Hirshfeld_moment_μB": 4.61, "highest_filled_level": {"over_the_film's_valence_edge_eV": 0.05, "share_on_the_guest": 0.65}, "film's_strain_energy_eV": 3.22, "atoms_within_3.6_Å_of_the_guest_xyz": "O -1.91 -0.82 -0.41; O -0.23 0.70 2.03; O 1.97 0.12 -0.93; O 0.31 -2.03 0.86; O -1.15 1.14 -2.06; O 0.61 2.86 0.35; Al -2.56 0.40 -1.49; O 2.20 -0.30 2.06; Al -0.25 2.44 1.78; Al 1.81 -1.07 -2.23; O 0.80 -2.46 -1.78; Al 2.00 -2.00 1.71; Al 0.74 -0.13 3.28; Al -0.60 -2.61 2.26; Al 0.82 -3.47 -0.33; Al 3.33 1.23 -0.60"}, "highest_top": {"distance_from_the_lowest_site_Å": 6.2, "film's_bonds_changed_since_then": {"broken": {"Al–O": 15}, "made": {"Al–O": 9}}, "neighbours_Å": "O 1.94, O 2.02, O 2.09, O 2.24, O 2.53", "guest's_Bader_charge_e": 1.43, "cell's_moment_μB": 5.0, "guest's_Hirshfeld_moment_μB": 4.39, "highest_filled_level": {"over_the_film's_valence_edge_eV": 0.55, "share_on_the_guest": 0.56}, "film's_strain_energy_eV": 5.64, "atoms_within_3.6_Å_of_the_guest_xyz": "O -1.67 0.93 0.31; O 1.64 1.12 -0.37; O -0.06 -1.91 0.84; O -1.02 -0.55 -1.92; O 1.28 -0.01 2.18; Al -2.38 -0.06 -0.94; Al 2.43 0.15 0.90; Al 1.18 -2.45 -0.28; Al -1.03 2.64 0.20; O -0.57 2.38 -1.53; O -0.03 2.47 1.62; O 2.60 -1.54 0.39; O 1.20 -1.96 -2.03; Al 0.18 1.42 3.01; Al 0.86 2.00 -2.54; O -2.88 -1.66 -0.41; Al -1.23 -2.34 2.07; Al -0.56 -2.08 -2.65; O -0.97 0.12 3.30; O 1.50 0.41 -3.24"}, "hops": [{"top_eV": 3.52, "neighbours_at_the_top_Å": "O 1.97, O 2.03, O 2.20, O 2.45, O 2.60", "next_site_eV": 2.89, "neighbours_there_Å": "O 2.00, O 2.07, O 2.16, O 2.22, O 2.33, O 2.35", "guest_moves_Å": 4.9, "film's_largest_move_Å": 1.0, "lesser_sites_passed": 2}, {"top_eV": 3.21, "neighbours_at_the_top_Å": "O 1.85, O 1.88, O 2.07", "next_site_eV": 2.82, "neighbours_there_Å": "O 1.88, O 1.95, O 2.13, O 2.21, O 2.29", "guest_moves_Å": 2.1, "film's_largest_move_Å": 1.6, "lesser_sites_passed": 3}, {"top_eV": 3.83, "neighbours_at_the_top_Å": "O 1.94, O 2.02, O 2.09, O 2.24, O 2.53", "next_site_eV": 2.55, "neighbours_there_Å": "O 1.99, O 2.04, O 2.09, O 2.11, O 2.40, O 2.42", "guest_moves_Å": 3.2, "film's_largest_move_Å": 2.2, "lesser_sites_passed": 1}, {"top_eV": 3.24, "neighbours_at_the_top_Å": "O 1.96, O 2.02, O 2.03, O 2.25, O 2.29, O 2.63", "next_site_eV": 2.58, "neighbours_there_Å": "O 2.07, O 2.11, O 2.12, O 2.15, O 2.22, O 2.31", "guest_moves_Å": 2.2, "film's_largest_move_Å": 1.0}, {"top_eV": 3.47, "neighbours_at_the_top_Å": "O 1.90, O 1.92, O 2.21, O 2.48", "next_site_eV": 3.35, "neighbours_there_Å": "O 1.91, O 1.96, O 2.05, O 2.52, O 2.54", "guest_moves_Å": 2.4, "film's_largest_move_Å": 1.4, "lesser_sites_passed": 1}], "film's_bonds_changed_at_the_end": {"broken": {"Al–O": 8}, "made": {"Al–O": 9}}, "lasting_change_in_the_film_eV": 0.45}}}, "doubts": ["Some of these results are doubtful; see the notes after them."], "notes_on_the_results": {"doubts": ["In cell 1 the guest leaves the film damaged, so a lower way probably exists, which may be a collective one.", "In cell 4 the guest leaves the film damaged, so a lower way probably exists, which may be a collective one."]}, "run_times": ["further relaxations at one charge, in r²SCAN at the searches' cutoff, in our DFT code, 4 runs (111 atoms): 82 to 96 s each on one H100.", "a stretch of the search for hops, in r²SCAN at the searches' cutoff, in our DFT code, 18 runs (111 atoms): 424 to 2,199 s each on one H100.", "searches for saddles and their ends with a learned potential, and not DFT, 16 runs (111 atoms): 202 to 659 s each on one shared H100.", "saddles from proposed paths, in r²SCAN at the searches' cutoff, in our DFT code, 8 runs (111 atoms): 81 to 205 s each on one H100.", "bands that could complete a lower chain, in r²SCAN at the searches' cutoff, in our DFT code, 3 runs (111 atoms): 39 to 53 s each on one H100.", "relaxations of the film with the guest taken out, in r²SCAN at the searches' cutoff, in our DFT code, 8 runs (110 atoms): 81 to 307 s each on 4 vCPUs (AMD EPYC, AMD EPYC 9755).", "single points in r²SCAN, with the search for lower states, in our DFT code, 20 runs (110 to 111 atoms): 52 to 614 s each on 8 vCPUs (AMD EPYC 9755).", "single points in r²SCAN, then r²SCAN+rVV10, then PBEsol, with the search for lower states, in our DFT code, 10 runs (111 atoms): 192 to 276 s each on 8 vCPUs (AMD EPYC 9755).", "single points in HSE06, then DD-PBE0, with the search for lower states, in our DFT code, 10 runs (111 atoms): 24 to 45 s each on one H100."]}